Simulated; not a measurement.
{"step": "Mo(NH2)(OH)* → Mo(NH)(OH)* + H*", "face": "β-Mo₂N(001)", "about": "Part of a network of reactions for the thermal atomic layer deposition of Mo2N on itself. The slab was cut from the crystal at rev-vdW-DF2's lattice (a = 4.244, c = 7.987 Å), and is 10.3 Å thick, with its lowest 67% of atoms held and Mo and N outermost. In rev-vdW-DF2 it had the lowest surface energy of 12 endings with the film's own formula, of 8 low-index faces that aren't polar, each in its smallest cell. In rev-vdW-DF2's tests of this slab with Cl, CO and an adatom, a finer k-mesh than the energies' moved an energy of adsorption by up to 0.03 eV (1.3%), a wider cell (where the site was the same) by 0.01 eV (0.4%), and more held layers by 0.01 eV (0.6%), where the percentages are of those energies' mean size. In rev-vdW-DF2 3.5% of the bulk crystal's phonon modes are imaginary, down to 125i cm⁻¹, so it may distort, though this slab didn't. By that functional's static energies this ending would take up more N wherever the film is stable, so a lone fragment here binds to a face that would probably be partly covered. Vibrations are taken on a rigid slab, so by the reduced mass the stretch of a bond to one of its N, other than H's, can be a quarter or more too low. The film is taken to be this form of the crystal, though it may grow in another, or be amorphous.", "method": "Plane-wave PAW DFT in our DFT code. rev-vdW-DF2 made the structures and vibrations, from starts that learned potentials proposed, and r²SCAN+rVV10, optB88-vdW and RPBE are single points on those structures. optB88-vdW is close kin to rev-vdW-DF2, so their agreement shows little, and RPBE has no dispersion, so it binds large fragments too weakly. A star marks what is adsorbed. Each fragment is alone in its cell on a clean face, where a film that grows is crowded and rough. Energies are electronic, with no zero-point energy unless they say so. The slab is Mo72N36, with its lowest 72 atoms held, in a cell of 1.08 nm² by 25 Å, with a dipole correction. Its k-mesh is 2×2 shifted for structures and 3×3 shifted for energies, which are extrapolated from a Gaussian smearing of 0.2 eV. Each energy had a search for lower electronic states. rev-vdW-DF2's also tested for a magnet, and the other methods have spin only where it found one. Wavenumbers are with the slab held still, so by the reduced mass the stretch of a bond to one of its atoms is too low, by up to about half where that atom is much the lighter. Reactants and products are each at their lowest found, and apart, from runs that aren't among those timed here. Atoms count as bonded within 1.22 times the sum of their covalent radii plus 0.1 Å, and hollows of different stacking aren't told apart.", "search": "The learned potential PET-MAD began 18 scans and 40 guesses with the bonds half made, and refined the lowest, which it also tried at 24 other places. Another learned potential climbed from 32 copies of the lowest tops. DFT tried 2 of the lowest paths, and a lower one may exist. Moves between sites and conformers are taken to be faster than the step. One calculator jumped between all these structures, which is the likely cause of any warning on its trajectory's energy.", "known_errors": ["Against 15 barriers of small molecules on Ru, Rh, Ir and NiAl, derived from measurements (three are those of functionals that match molecular beams, one of them RPBE), the mean absolute error was 0.41 eV (46% of the mean size) in rev-vdW-DF2, 0.50 (55%) in r²SCAN+rVV10, 0.35 (39%) in optB88-vdW and 0.16 (18%) in RPBE. On average rev-vdW-DF2 put the 7 from the gas 0.56 eV (77%) too low, the 5 splittings on the surface 0.29 eV (31%) too low and the 3 recombinations 0.28 eV (22%) too high. In rev-vdW-DF2, 29 differences between them of over 0.2 eV (0.87 on average) were 58% off, and 86% had the right sign. So rev-vdW-DF2 missed our pass mark (0.2 eV and 25%, with differences under 50% off and 85% right in sign). RPBE met it. Trends between faces are barely tested. No measured case had a halogen, a precursor or a large ligand, or was on Mo or a silicide.", "In all 26 whole reactions that were checked against tabulated enthalpies (of metal halides, carbonyls and RuO₄), all four methods put the way from the gaseous precursor to the film too far uphill, by a mean 1.6 to 1.9 eV a molecule (47% to 57% of the mean size). Their spread doesn't show this error, and how it's shared among the steps is unknown.", "A random 162 steps were searched again on PET-MAD alone, about three times as hard and from another seed. In rev-vdW-DF2 its top was over 0.1 eV lower (about 14% of a typical barrier) in 24, and that much higher in 11. Only 10 of the lower ones were converged saddles that lead to the products, and those were at most 0.5 eV lower.", "As a test of the program alone, VASP made r²SCAN+rVV10 single points on the same structures for 1099 steps of smaller fragments without spin. Its barriers differed from our DFT code's by a mean 0.004 eV (0.6% of their mean size), and by at most 0.03."], "outcome": "The top is a saddle that was converged on DFT's forces, with a negative curvature along its mode. DFT relaxations from its two sides gave the structures before and after it. Those could stop at 0.05 eV/Å, so either may be a shelf and no true minimum.", "top_above_the_reactants_eV": {"rev-vdW-DF2": 1.11, "r²SCAN+rVV10": 1.17, "optB88-vdW": 1.21, "RPBE": 1.22, "range": "0.11 eV, 9% of their mean size (0.10 eV without RPBE)"}, "reaction_energy_eV": {"rev-vdW-DF2": -0.19, "r²SCAN+rVV10": -0.16, "optB88-vdW": -0.08, "RPBE": -0.08, "range": "0.11 eV, 86% of their mean size (0.11 eV without RPBE)", "signs": "agree"}, "rates": {"about": "By transition-state theory, at kT/h over the highest in free energy of the top and the two sides, with no tunnelling, diffusion or count of equivalent paths. Where two fragments meet, a constant is per site, and is to be multiplied by both coverages. The adsorbate's atoms vibrate harmonically on a rigid slab, with imaginary modes and those under 50 cm⁻¹ raised to that, which understates the entropy of what is loosely bound.", "°C": [200, 300, 400], "forward": {"rev-vdW-DF2_zero_point_change_to_the_top_eV": -0.21, "rev-vdW-DF2_prefactor_over_the_top_at_300_°C_per_s": "1.3e+13", "log10_rate_constant_per_s": {"rev-vdW-DF2": [3.4, 5.2, 6.4], "r²SCAN+rVV10": [2.8, 4.7, 6.0], "optB88-vdW": [2.3, 4.3, 5.6], "RPBE": [2.2, 4.2, 5.6], "range": [1.2, 1.0, 0.8], "range_without_RPBE": [1.1, 0.9, 0.8]}}, "backward": {"rev-vdW-DF2_zero_point_change_to_the_top_eV": 0.01, "rev-vdW-DF2_prefactor_over_the_top_at_300_°C_per_s": "7.5e+12", "log10_rate_constant_per_s": {"rev-vdW-DF2": [-1.0, 1.4, 3.1], "r²SCAN+rVV10": [-1.4, 1.1, 2.9], "optB88-vdW": [-1.0, 1.4, 3.1], "RPBE": [-1.1, 1.4, 3.1], "range": [0.4, 0.3, 0.2], "range_without_RPBE": [0.4, 0.3, 0.2]}}}, "in_rev-vdW-DF2": {"apart": {"Mo(NH2)(OH)*": "Mo to 4 Mo; N to 1 Mo; O to 1 Mo", "Mo(NH)(OH)*": "Mo to 4 Mo; N to 1 Mo; O to 1 Mo", "H*": "H to 4 Mo"}, "along_the_path": {"before": {"eV_against_the_top_on_the_structures_mesh": -1.09, "parting_N2–H3_Å": 1.03, "bonded": "Mo to 4 Mo; N to 1 Mo; O to 1 Mo"}, "top": {"eV_against_the_top_on_the_structures_mesh": 0.0, "parting_N2–H3_Å": 1.43, "bonded": "Mo to 4 Mo; N to 1 Mo; H to 1 Mo; O to 1 Mo"}, "after": {"eV_against_the_top_on_the_structures_mesh": -1.26, "parting_N2–H3_Å": 2.97, "bonded": "Mo to 4 Mo; N to 1 Mo; H to 4 Mo; O to 1 Mo"}}, "at_the_top": {"bonds_to_the_slab_Å": {"Mo1–Mo(s)": [2.55, 2.7, 2.76, 2.85], "N2–Mo(s)": [2.13], "H3–Mo(s)": [1.91], "O5–Mo(s)": [2.16]}, "own_bonds_Å": {"Mo1–N2": 1.94, "N2–H4": 1.02, "Mo1–O5": 2.03, "O5–H6": 0.98}, "bader_charge_e": -0.64, "bader_charges_e": {"Mo1": 0.74, "N2": -1.14, "H3": -0.02, "H4": 0.37, "O5": -1.15, "H6": 0.56}, "work_function_eV": {"clean": 4.15, "with_it": 3.77}, "d_band_centre_of_the_bonded_atoms_when_clean_eV": -0.3, "largest_move_of_a_slab_atom_Å": 0.19, "wavenumbers_cm-1": "1332i 103 129 183 195 234 326 395 429 490 539 629 649 662 989 1327 3391 3604", "structure_Å": "Mo1 0.00 0.00 1.51; N2 1.33 1.38 1.83; H3 2.57 1.73 1.21; H4 1.33 2.16 2.50; O5 -1.49 -1.33 1.86; H6 -1.28 -2.20 2.26; Mo(s) -1.64 -1.49 -0.28; Mo(s) 1.40 1.55 -0.29; Mo(s) -1.51 1.42 -0.21; Mo(s) 1.26 -1.41 -0.20"}}, "doubts": ["Some of these results are doubtful; see the notes after them."], "notes_on_the_results": {"doubts": ["Mo(NH2)(OH)* had the program's warning on its electronic state: density in vacuum.", "The top had the program's warning on its electronic state: density in vacuum."]}, "run_times": ["a search for a fragment's poses with the learned potential PET-MAD (114 atoms): 942 s on 16 vCPUs (AMD EPYC).", "a search for a step's saddles with the learned potential PET-MAD (114 atoms): 690 s on 16 vCPUs (AMD EPYC).", "rev-vdW-DF2 search for a saddle and its ends in our DFT code, with the learned potential PET-MAD choosing the steps (114 atoms): 1,707 s on 16 vCPUs (Intel Xeon).", "rev-vdW-DF2 relaxation of a slab in our DFT code (108 atoms): 56 s on 16 vCPUs (AMD EPYC).", "rev-vdW-DF2 single point on a slab in our DFT code, with a search for lower electronic states, 3 runs (108 to 114 atoms): 35 to 928 s each on 16 vCPUs (AMD EPYC, Intel Xeon).", "r²SCAN+rVV10 single point on a slab in our DFT code, with a search for lower electronic states, 2 runs (108 to 114 atoms): 332 to 423 s each on 16 vCPUs (Intel Xeon).", "optB88-vdW single point on a slab in our DFT code, with a search for lower electronic states, 2 runs (108 to 114 atoms): 123 to 247 s each on 16 vCPUs (Intel Xeon).", "RPBE single point on a slab in our DFT code, with a search for lower electronic states, 2 runs (108 to 114 atoms): 175 to 180 s each on 16 vCPUs (Intel Xeon).", "searches for saddles and their ends with a learned potential, and not DFT (114 atoms): 24 s on one shared H100.", "rev-vdW-DF2 force constants of an adsorbate by finite differences in our DFT code (114 atoms): 1,739 s on 16 vCPUs (Intel Xeon)."]}